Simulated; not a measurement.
{"subject": "A step of wet etching: the Si–H bond of Si(GeH₃)(SiH₃)(OH)–H, attacked in water by HF, with 3 further water molecules", "context": "The cluster is a free molecule that stands for one site of SiGe, with no lattice to hold it. The etchant is met in dilute HF. Clusters and etchants are crossed systematically, so this needn't be a workable etch, and one step's rate isn't a film's etch rate.", "cluster_smiles": "O[Si:1]([SiH3])([GeH3])[H:2]", "etchant_smiles": "[FH:3]", "numbered_atoms": "1 is the centre, 2 leaves it, and 3 or an atom like it attacks. Protons on N, O, S and halogens are free to move, so the names are of the starting forms.", "total_charge": 0, "method": {"search": "A learned potential (OrbMol-v2), with a correction for the solvent that we fitted to DFT, searched at random for the complexes, intermediates and saddles, with protons passing directly or by way of the other molecules. It kept only paths on which the named etchant breaks the named bond, though a water may bind the centre too, and which leave the cluster's other bonds whole. So an attack by another of the molecules, on another bond or on a capping group may be faster. Most of that search ran on a quicker network that we taught to copy the potential, which then refined the lowest. All structures are closed shells, so no path by way of radicals, or of the solid's own electrons and holes, was searched.", "structures_and_vibrations": "B3LYP-D4 in PySCF, in a C-PCM continuum of water with SMD's radii (but at least 2 Å for metals), then converged the lowest candidates, followed each saddle downhill to both its ends by relaxations in short steps, and gave the vibrations, by differences of its forces. Its basis is def2-SVP on H to F, and def2-TZVP on heavier atoms without the main groups' f functions, with diffuse functions on N, chalcogens and halogens. Every structure, vibration and energy here is from DFT or beyond. ", "energies": "Final energies are single points by PySCF, in the def2-TZVPD basis with density fitting, in SMD's continuum of water at 25 °C, with SMD18's radii for Br and I and at least 2 Å for each metal. Elements past Kr have def2's scalar-relativistic core potentials, and there is no other relativity, no spin–orbit coupling and no counterpoise correction. The second continuum is C-PCM, with 1.2 times the van der Waals radii (1.32 Å for H, and at least 2.4 Å for metals) and no surface tensions. The values in a vacuum are on the same structures. There most ions with two or more negative charges don't bind their last electrons, which only the basis holds in. CCSD(T) is a composite estimate of its basis limit in a vacuum, with ωB97M-V's solvation energy added: Hartree–Fock in quadruple zeta, MP2's correlation extrapolated from triple and quadruple zeta (both by PySCF), and Psi4's DLPNO-CCSD(T) less its local MP2 in triple zeta, with its normal cut-offs, but for a tight one on pairs and looser ones on triples. The bases are jun-cc-pV(n+d)Z for H, B to F and Al to Cl, cc-pwCVnZ for the d block, and aug-cc-pwCVnZ less its highest diffuse shell for the heavier p block, with core potentials from Cu on. The d block's outer cores and the heavier p block's d shells are correlated, and other cores are frozen. On 14 small reactions of ours, the local approximation was 0.014 eV (0.6% of their mean size) from canonical CCSD(T) on average, and at most 0.04 eV (3%), and bound every complex a little too weakly.", "charges_and_bond_orders": "Charges, Wiberg's bond orders (both in intrinsic atomic orbitals) and frontier levels are ωB97M-V's in SMD. Atoms are numbered by their lines in that point's own structure, and angles are in degrees.", "free_energies": "A free energy adds to each method's energy the zero-point and thermal terms of a rigid rotor and harmonic oscillator, with Grimme's free-rotor entropy for soft modes, at 1 mol/L. Each state is the lowest arrangement that was found for it, with no symmetry number or entropy of conformers, so values are for one bond. Changes of conformer and of hydrogen bonds, the moves of protons away from an intermediate's centre or within the reactants' and products' complexes, and a metal's uptake of water are all taken to be fast.", "barriers_and_rates": "The barrier is the largest rise in free energy along the path, from the separate reactants, their complex, or any intermediate that is reached before that rise's top. B3LYP-D4, with estimated thermal terms, judges which minima off the path are so reached. But where such a minimum seemed deep enough to raise the barrier, and its way in lay within about 30 kJ/mol of that top, ωB97M-V at 25 °C settles it for all methods. Every method's barrier is along the path that is lowest by ωB97M-V, which needn't be its own lowest. Rates are Eyring's, with no tunnelling or recrossing. The continuum is that of pure water at 25 °C at every temperature, which is a rough stand-in for a hot or concentrated bath, and its own entropy is counted in the energy. Bringing molecules together costs a gas's entropy here, so a barrier from the separate reactants probably grows too fast with temperature, by roughly 15 kJ/mol in 100 K, and these rates give no reliable activation energy."}, "known_errors": "These calculations missed their check against measurements, in every method. On 31 measured rates of molecules in water, ωB97M-V's barriers are 13 kJ/mol (17%) off on average, which is over a hundredfold in rate. It orders 49 of 53 clearly different pairs of molecules' rates rightly, but its differences are about as far off as the measured ones are large. Against 19 etch rates of Si, Ge and their compounds, each taken as one site's barrier, it's 27 kJ/mol (30%) off, and orders only 16 of 21 clear pairs rightly, so it doesn't predict selectivities. Its 22 activation energies are 30 kJ/mol (51%) too low on average. No molecule tested an oxidation, fluoride's attack on Si, or any bond of Si or Ge but Si–O, and nothing tested HfO₂, ZrO₂, a low-k film or any III–V compound but AlN. For Si–Si and Si–H bonds, ωB97M-V's barriers are 4 kJ/mol (5%) off on average against five etch rates of silicon, in baths with no oxidant. In our own tests, three new searches in place of the one, with an earlier and less thorough way of following them up, moved 102 barriers by 4 kJ/mol (6%) on average, 13 of them by over 10, and by at most 26. Converging and vibrating the structures again in a triple-zeta basis on every atom moved 21 smaller cases' barriers by 1.2 kJ/mol (1.4%) on average, and by at most 4. The forces leave out the grid's response. Adding it, on a finer grid, moved 34 structures' free energies by 0.3 kJ/mol on average (0.4% of a typical barrier), and by at most 3.", "separate_reactants": {"about": "The zero of every level is the cluster alone at 1 mol/L, and the etchant together with its waters at 1 mol/L, each in the continuum.", "cluster": {"centre": "Si2", "centre's_charge": 0.74, "centre's_neighbours": [{"atoms": "Si2–H6", "group": "H, which leaves", "length_ang": 1.485, "bond_order": 0.93, "charge": -0.14}, {"atoms": "Si2–O1", "group": "OH", "length_ang": 1.676, "bond_order": 0.74, "charge": -0.91, "hydrogen_bonds_accepted": 0, "angle_from_the_leaving_atom": 104}, {"atoms": "Si2–Si3", "group": "SiH₃", "length_ang": 2.354, "bond_order": 0.96, "charge": 0.35, "angle_from_the_leaving_atom": 109}, {"atoms": "Si2–Ge4", "group": "GeH₃", "length_ang": 2.399, "bond_order": 0.95, "charge": 0.18, "angle_from_the_leaving_atom": 109}], "highest_filled_eV": -9.177, "lowest_empty_eV": 0.84}, "etchant_with_its_waters": {"molecules": "HF + 3 H₂O", "highest_filled_eV": -11.694}}, "mechanism": "associative: the centre takes a new group, and the bond breaks afterwards", "lowest_path_found": [{"point": "the reactants' complex", "molecules": "GeSi₂H₈O + HF + 3 H₂O", "free_energy_at_25_C_kJ_per_mol": {"ωB97M-V": 22.4, "PBE0-D3(BJ)": 17.4, "r²SCAN-D4": 18.6, "LC-ωPBE-D3(BJ)": 20.9, "ωB97M-V in C-PCM": 25.4}, "energy_without_thermal_terms_by_ωB97M-V_kJ_per_mol": -32.3, "centre": "Si2", "centre's_charge": 0.72, "centre's_neighbours": [{"atoms": "Si2–H5", "group": "H, which leaves", "length_ang": 1.492, "bond_order": 0.9, "charge": -0.16}, {"atoms": "Si2–O1", "group": "OH", "length_ang": 1.67, "bond_order": 0.75, "charge": -0.89, "hydrogen_bonds_accepted": 1, "angle_from_the_leaving_atom": 110}, {"atoms": "Si2–Si3", "group": "SiH₃", "length_ang": 2.347, "bond_order": 0.98, "charge": 0.38, "angle_from_the_leaving_atom": 110}, {"atoms": "Si2–Ge4", "group": "GeH₃", "length_ang": 2.399, "bond_order": 0.95, "charge": 0.18, "angle_from_the_leaving_atom": 108}]}, {"point": "saddle 1", "what": "Between the two ends of its descents, Si2–F6 forms, H19 moves from F6 to O8 and H22 moves from O8 to O9.", "unstable_mode_per_cm": "469i", "that_mode_mostly_changes": ["O8–H22", "O9–H22"], "free_energy_at_25_C_kJ_per_mol": {"ωB97M-V": 58.3, "PBE0-D3(BJ)": 60.5, "r²SCAN-D4": 53.1, "LC-ωPBE-D3(BJ)": 58.3, "ωB97M-V in C-PCM": 65.3}, "energy_without_thermal_terms_by_ωB97M-V_kJ_per_mol": 3.3, "centre": "Si2", "centre's_charge": 0.75, "centre's_neighbours": [{"atoms": "Si2–H5", "group": "H, which leaves", "length_ang": 1.48, "bond_order": 0.91, "charge": -0.16}, {"atoms": "Si2–O1", "group": "OH", "length_ang": 1.77, "bond_order": 0.56, "charge": -0.91, "hydrogen_bonds_accepted": 1, "angle_from_the_leaving_atom": 91}, {"atoms": "Si2–Si3", "group": "SiH₃", "length_ang": 2.35, "bond_order": 0.95, "charge": 0.34, "angle_from_the_leaving_atom": 123}, {"atoms": "Si2–Ge4", "group": "GeH₃", "length_ang": 2.391, "bond_order": 0.95, "charge": 0.19, "angle_from_the_leaving_atom": 116}, {"atoms": "Si2–F6", "group": "F", "length_ang": 2.054, "bond_order": 0.25, "charge": -0.67, "hydrogen_bonds_accepted": 1, "angle_from_the_leaving_atom": 81}], "other_changing_bonds": [{"atoms": "F6–H19", "length_ang": 1.498, "bond_order": 0.17}, {"atoms": "O8–H22", "length_ang": 1.254, "bond_order": 0.38}, {"atoms": "O9–H22", "length_ang": 1.17, "bond_order": 0.46}]}, {"point": "intermediate 1", "what": "an adduct", "molecules": "GeSi₂H₈OF⁻ + H₃O⁺ + 2 H₂O", "free_energy_at_25_C_kJ_per_mol": {"ωB97M-V": 49.3, "PBE0-D3(BJ)": 49.3, "r²SCAN-D4": 43.9, "LC-ωPBE-D3(BJ)": 57.2, "ωB97M-V in C-PCM": 58.0}, "energy_without_thermal_terms_by_ωB97M-V_kJ_per_mol": -9.1, "centre": "Si2", "centre's_charge": 0.97, "centre's_neighbours": [{"atoms": "Si2–H5", "group": "H, which leaves", "length_ang": 1.489, "bond_order": 0.87, "charge": -0.19}, {"atoms": "Si2–O1", "group": "OH", "length_ang": 1.724, "bond_order": 0.64, "charge": -0.84, "hydrogen_bonds_accepted": 1, "angle_from_the_leaving_atom": 120}, {"atoms": "Si2–Si3", "group": "SiH₃", "length_ang": 2.349, "bond_order": 0.94, "charge": 0.3, "angle_from_the_leaving_atom": 121}, {"atoms": "Si2–Ge4", "group": "GeH₃", "length_ang": 2.563, "bond_order": 0.72, "charge": -0.04, "angle_from_the_leaving_atom": 89}, {"atoms": "Si2–F6", "group": "F", "length_ang": 1.785, "bond_order": 0.38, "charge": -0.64, "hydrogen_bonds_accepted": 1, "angle_from_the_leaving_atom": 89}]}, {"point": "saddle 2", "what": "Between the two ends of its descents, Si2–H5 breaks and H23 moves from O9 to H5.", "unstable_mode_per_cm": "966i", "that_mode_mostly_changes": ["H5–H23", "O9–H23"], "free_energy_at_25_C_kJ_per_mol": {"ωB97M-V": 68.0, "PBE0-D3(BJ)": 61.7, "r²SCAN-D4": 50.7, "LC-ωPBE-D3(BJ)": 70.5, "ωB97M-V in C-PCM": 74.5}, "energy_without_thermal_terms_by_ωB97M-V_kJ_per_mol": 20.0, "centre": "Si2", "centre's_charge": 1.03, "centre's_neighbours": [{"atoms": "Si2–H5", "group": "H, which leaves", "length_ang": 1.805, "bond_order": 0.36, "charge": -0.29}, {"atoms": "Si2–O1", "group": "OH", "length_ang": 1.697, "bond_order": 0.69, "charge": -0.87, "hydrogen_bonds_accepted": 1, "angle_from_the_leaving_atom": 85}, {"atoms": "Si2–Si3", "group": "SiH₃", "length_ang": 2.342, "bond_order": 0.93, "charge": 0.34, "angle_from_the_leaving_atom": 78}, {"atoms": "Si2–Ge4", "group": "GeH₃", "length_ang": 2.395, "bond_order": 0.91, "charge": 0.16, "angle_from_the_leaving_atom": 85}, {"atoms": "Si2–F6", "group": "F", "length_ang": 1.711, "bond_order": 0.48, "charge": -0.65, "hydrogen_bonds_accepted": 0, "angle_from_the_leaving_atom": 177}], "other_changing_bonds": [{"atoms": "H5–H23", "length_ang": 1.039, "bond_order": 0.36}, {"atoms": "O9–H23", "length_ang": 1.195, "bond_order": 0.45}]}, {"point": "the products' complex", "molecules": "GeSi₂H₇OF + H₂ + 3 H₂O", "free_energy_at_25_C_kJ_per_mol": {"ωB97M-V": -71.9, "PBE0-D3(BJ)": -60.5, "r²SCAN-D4": -70.8, "LC-ωPBE-D3(BJ)": -65.2, "ωB97M-V in C-PCM": -70.9}, "energy_without_thermal_terms_by_ωB97M-V_kJ_per_mol": -101.9, "centre": "Si2", "centre's_charge": 1.14, "centre's_neighbours": [{"atoms": "Si2–H5", "group": "H₂, which leaves", "length_ang": 4.031, "bond_order": 0, "charge": 0.0}, {"atoms": "Si2–O1", "group": "OH", "length_ang": 1.646, "bond_order": 0.8, "charge": -0.9, "hydrogen_bonds_accepted": 1}, {"atoms": "Si2–Si3", "group": "SiH₃", "length_ang": 2.353, "bond_order": 0.94, "charge": 0.35}, {"atoms": "Si2–Ge4", "group": "GeH₃", "length_ang": 2.4, "bond_order": 0.93, "charge": 0.16}, {"atoms": "Si2–F6", "group": "F", "length_ang": 1.644, "bond_order": 0.59, "charge": -0.59, "hydrogen_bonds_accepted": 0}]}], "barrier": {"at_25_C_kJ_per_mol": {"ωB97M-V": 68.0, "PBE0-D3(BJ)": 61.7, "r²SCAN-D4": 53.1, "LC-ωPBE-D3(BJ)": 70.5, "ωB97M-V in C-PCM": 74.5}, "range_over_the_methods_kJ_per_mol": 21.4, "that_range_as_percent_of_ωB97M-V's_barrier": 31, "by_ωB97M-V_it_runs": "from the separate reactants to saddle 2", "its_parts_by_ωB97M-V_kJ_per_mol": {"energy_in_a_vacuum": 26.6, "the_continuum": -6.6, "zero_point_energy": -2.9, "thermal_enthalpy": 0.1, "minus_T_times_entropy": 50.8}, "the_same_rise_by_the_structures'_B3LYP-D4_kJ_per_mol": 78.8}, "rates": [{"celsius": 25, "barrier_by_ωB97M-V_kJ_per_mol": 68.0, "log10_of_the_rate_per_second_with_1_mol_per_L_of_etchant": {"ωB97M-V": 0.9, "PBE0-D3(BJ)": 2.0, "r²SCAN-D4": 3.5, "LC-ωPBE-D3(BJ)": 0.4, "ωB97M-V in C-PCM": -0.3}, "log10_of_the_dilute_rate_constant_from_the_separate_reactants_by_ωB97M-V_L_per_mol_s": 0.9}, {"celsius": 80, "barrier_by_ωB97M-V_kJ_per_mol": 77.9, "log10_of_the_rate_per_second_with_1_mol_per_L_of_etchant": {"ωB97M-V": 1.3, "PBE0-D3(BJ)": 2.3, "r²SCAN-D4": 3.5, "LC-ωPBE-D3(BJ)": 1.0, "ωB97M-V in C-PCM": 0.4}}], "net_reaction": {"about": "That bond's reaction with the neutral reagent, between separate molecules in the continuum with no explicit water, each at 1 mol/L but for water, which is pure. Against eight measured equilibria, ωB97M-V's net reactions are 28 kJ/mol (109%) too favourable for the four in which HF replaces a borate's OH, and 6 (47%) off on average for the rest. Against the NBS tables (Wagman et al., J. Phys. Chem. Ref. Data 11, Suppl. 2, 1982), ωB97M-V in SMD hydrates a lone HF 14 kJ/mol (43%) too weakly, and a water 4 kJ/mol (16%) too strongly, which by itself makes the side with HF too high.", "smiles": "F + O[SiH]([SiH3])[GeH3] >> O[Si](F)([SiH3])[GeH3] + [H][H]", "free_energy_at_25_C_kJ_per_mol": {"ωB97M-V": -109.3, "PBE0-D3(BJ)": -98.3, "r²SCAN-D4": -113.9, "LC-ωPBE-D3(BJ)": -103.5, "CCSD(T)": -106.7, "ωB97M-V in C-PCM": -113.2}, "energy_without_thermal_terms_by_ωB97M-V_kJ_per_mol": -105.3}, "other_saddles_or_held_points": {"about": "These are the structures' own B3LYP-D4 energies, with no thermal terms, above the reactants' complex. None is on the paths above.", "list": [{"between": ["intermediate 1", "an adduct"], "is_a_saddle": true, "energy_kJ_per_mol": 58.5, "changing_bonds_ang": ["O–H 1.61", "O–H 1.30", "O–H 1.14"]}, {"between": ["the reactants' complex", "an adduct"], "is_a_saddle": true, "energy_kJ_per_mol": 62.6, "changing_bonds_ang": ["O–H 1.55", "Si–F 2.02", "F–H 1.47", "O–H 1.02", "O–H 1.22", "O–H 1.20", "O–H 1.02"]}, {"between": ["the products' complex", "an adduct"], "is_a_saddle": true, "energy_kJ_per_mol": 76.5, "changing_bonds_ang": ["Si–H 1.73", "H–H 1.06", "O–H 1.54", "O–H 1.03", "O–H 1.17"]}]}, "starts_in_the_search": 9219, "series": ["Si(SiH₃)(OH)R–H, in which what changes is the group R on the centre", "Si(GeH₃)(SiH₃)(OH)–H with each etchant"], "structures_ang": {"the separate cluster": ["O -0.870 0.251 2.010", "Si 0.245 -0.109 0.812", "Si 0.818 1.804 -0.434", "Ge -0.546 -1.853 -0.632", "H -1.740 0.580 1.734", "H 1.436 -0.590 1.557", "H 1.829 1.445 -1.465", "H 1.385 2.869 0.438", "H -0.383 2.350 -1.122", "H -1.833 -1.417 -1.363", "H -0.860 -3.142 0.160", "H 0.521 -2.188 -1.696"], "the reactants' complex": ["O 0.578 1.248 0.722", "Si 1.750 0.116 0.361", "Si 2.626 0.661 -1.747", "Ge 0.853 -2.108 0.356", "H 2.836 0.168 1.382", "F -3.011 -0.746 1.207", "O -1.166 1.871 -1.293", "O -2.412 -0.474 -1.102", "O -1.150 0.635 2.649", "H -0.046 1.036 1.477", "H 3.751 -0.260 -2.058", "H 1.584 0.508 -2.795", "H 3.133 2.060 -1.784", "H 1.998 -3.144 0.326", "H -0.032 -2.360 -0.885", "H -0.004 -2.378 1.611", "H -2.748 -0.639 0.212", "H -0.526 1.765 -0.547", "H -1.730 2.620 -1.045", "H -1.734 -1.131 -1.335", "H -1.967 0.418 -1.211", "H -1.834 0.095 2.195", "H -0.751 0.038 3.302"], "saddle 1": ["O 0.774 2.005 0.196", "Si 0.958 0.247 0.290", "Si 0.509 -0.331 -1.943", "Ge 3.239 -0.008 0.961", "H -0.054 0.172 1.366", "F 0.842 -1.795 0.475", "O -1.931 2.091 -0.056", "O -1.628 -2.190 0.756", "O -2.947 -0.306 -0.005", "H 1.270 2.455 -0.505", "H 0.449 0.853 -2.852", "H 1.570 -1.231 -2.478", "H -0.786 -1.052 -2.091", "H 3.359 -0.580 2.396", "H 4.002 -0.990 0.039", "H 4.034 1.323 0.948", "H -0.945 2.173 0.042", "H -2.309 2.627 0.658", "H -0.620 -2.064 0.663", "H -1.805 -2.337 1.699", "H -3.209 -0.484 -0.924", "H -2.275 -1.188 0.367", "H -2.497 0.611 0.000"], "intermediate 1": ["O 1.225 -1.068 -0.483", "Si 1.000 -0.605 1.162", "Si -0.828 0.767 1.706", "Ge -0.410 -2.684 1.671", "H 1.975 -1.047 2.198", "F 2.050 0.791 0.800", "O 0.689 0.635 -2.335", "O 1.642 2.643 -1.073", "O -1.886 0.793 -2.439", "H 0.836 -1.922 -0.723", "H -1.432 0.328 2.996", "H -1.881 0.593 0.663", "H -0.566 2.233 1.813", "H -0.518 -2.947 3.211", "H 0.141 -4.052 1.135", "H -1.909 -2.740 1.217", "H 1.824 2.095 -0.274", "H 0.916 -0.080 -1.635", "H -0.331 0.686 -2.390", "H 0.980 3.296 -0.796", "H 1.024 1.517 -1.923", "H -2.291 0.078 -2.956", "H -2.248 0.691 -1.543"], "saddle 2": ["O 0.175 1.708 1.357", "Si -1.115 1.123 0.421", "Si -2.968 0.179 1.498", "Ge -0.596 0.502 -1.833", "H -0.489 -0.512 0.861", "F -1.744 2.680 0.095", "O 2.733 0.873 0.826", "O 1.577 -2.695 -1.613", "O 1.530 -1.461 0.736", "H 0.150 2.671 1.474", "H -4.203 1.016 1.514", "H -2.626 -0.139 2.913", "H -3.298 -1.104 0.817", "H 0.931 0.567 -2.078", "H -1.262 1.394 -2.909", "H -1.026 -0.958 -2.114", "H 2.377 -2.502 -2.128", "H 3.002 1.214 -0.041", "H 1.852 1.288 1.006", "H 2.125 -0.648 0.708", "H 0.850 -2.326 -2.143", "H 1.580 -1.907 -0.164", "H 0.445 -0.965 0.799"], "the products' complex": ["O 0.494 -0.745 -1.461", "Si -0.847 0.184 -1.247", "Si -0.217 2.414 -1.657", "Ge -1.919 -0.336 0.837", "H -1.405 3.064 1.519", "F -1.926 -0.218 -2.419", "O 2.689 0.092 0.117", "O 0.590 -3.036 -0.159", "O 1.632 -1.672 1.974", "H 0.505 -1.660 -1.039", "H 0.519 2.489 -2.947", "H -1.418 3.284 -1.732", "H 0.668 2.893 -0.566", "H -3.261 0.410 0.968", "H -2.188 -1.853 0.921", "H -1.013 0.069 2.016", "H -0.306 -3.347 0.045", "H 3.552 -0.171 -0.237", "H 2.040 -0.155 -0.576", "H 2.069 -1.004 1.392", "H 0.924 -2.642 0.688", "H 0.899 -1.191 2.389", "H -2.081 3.130 1.176"]}, "run_times": ["search by a learned potential (OrbMol-v2) plus a model of solvation, 4 runs (11 to 23 atoms): 18 to 2,385 s each on 16 vCPUs (AMD EPYC).", "convergence of saddles, with the descents to their ends, by B3LYP-D4 in C-PCM water, in PySCF, 4 runs (23 atoms): 592 to 1,187 s each on 8 vCPUs (AMD EPYC).", "relaxation of the lowest candidates by B3LYP-D4 in C-PCM water, in PySCF, 3 runs (23 atoms): 383 to 420 s each on 8 vCPUs (AMD EPYC, Intel Xeon).", "vibrations by B3LYP-D4 in C-PCM water, in PySCF, 5 runs (23 atoms): 477 to 696 s each on 16 vCPUs (AMD EPYC).", "def2-TZVPD single points in PySCF, in four functionals in SMD water, and in ωB97M-V also in C-PCM and a vacuum, 12 runs (2 to 23 atoms): 5 to 804 s each on 4 vCPUs (AMD EPYC, Intel Xeon).", "relaxation of the lowest candidates by B3LYP-D4 in C-PCM water, in PySCF, 5 runs (2 to 12 atoms): 12 to 119 s each on 4 vCPUs (AMD EPYC).", "vibrations by B3LYP-D4 in C-PCM water, in PySCF, 5 runs (2 to 12 atoms): 4 to 265 s each on 4 vCPUs (AMD EPYC).", "search by a learned potential (OrbMol-v2) plus a model of solvation, 2 runs (2 atoms): 11 to 13 s each on 4 vCPUs (AMD EPYC)."]}